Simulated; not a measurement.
{"title": "Ir dissolved in Ti₅Si₃", "series": ["Guests in Ti₅Si₃, between the sites", "Guests in Ti₅Si₃, on the Si site", "Guests in Ti₅Si₃, on the Ti site", "Ir in silicides, between the sites", "Ir in silicides, on a metal's site", "Ir in silicides, on a non-metal's site"], "method": "Plane-wave PAW DFT in our DFT code, in a neutral periodic cell of the ideal crystal, of fixed size, at 0 K, with no zero-point energy or spin–orbit coupling. The learned potential PET-OMat-S 1.0 proposed starting structures, and gives none of the values. r²SCAN relaxed them with quicker settings: a 2×2×2 k-mesh, a smearing of 0.2 eV, coarser grids, larger cores for a host's late metals, and plane waves that fade out around 390 eV. r²SCAN's energies are single points at those structures, on a 5×5×5 mesh (interpolated from a coarser one) with that cutoff at 570 eV and a search for lower electronic and magnetic states, and are extrapolated from a smearing of 0.1 eV to none. PBEsol, RPBE and optB86b-vdW gave single points on the coarse mesh, with spin only where r²SCAN has moments and with those structures stretched to each one's own lattice, and take r²SCAN's correction for the mesh.", "definitions": "A solution energy is that of putting one guest atom in the crystal, and is positive where that costs energy. The guest comes from face-centred cubic Ir. A removed host atom goes to a reservoir at either of two limits. Each is where the host meets that pure element (hexagonal close-packed Ti; diamond-cubic Si) or, if that comes first, where the other element's vacancies cost nothing. Each method has its own limits, which are named as in r²SCAN. These are outer bounds, which ignore antisites, the host's other compounds and any that the guest would form. A relaxation volume is by how much the defect would swell the crystal at a fixed shape (which the bulk modulus also assumes), from the cell's pressure. The strain energy is roughly what that swelling would take off the solution energy, and hasn't been taken off. A route's highest saddle includes the making of any vacancy, and so is its activation energy in equilibrium, along its easiest direction. Routes and sites that aren't listed aren't compared, and may be lower.", "known_errors": "These solution energies haven't been checked against measurements. Interstitials' barriers in compounds haven't been checked against measurements. In compounds, activation energies were on average 51% off the measured ones, and 9 of 10 were too high. That misses our mark for the values. In tests, a final mesh 1.6 times as dense moved 9 solution energies by 0.03 eV on average (0.9% of their size, and 0.06 eV at most). Cells of twice the size moved 15 solution energies by 0.05 eV on average (1.4% of their size, and 0.19 eV at most). VASP in our DFT code's place moved 9 solution energies by 0.01 eV on average (0.3% of their size, and 0.03 eV at most).", "doubts": ["Some of these results are doubtful; see the notes after them."], "host": {"name": "Ti₅Si₃", "structure": "Mn₅Si₃ type", "space_group": "P6_3/mcm (193)", "r²SCAN lattice constants, Å": [7.444, 7.444, 5.113], "r²SCAN bulk modulus, GPa": 148, "supercell": "144 sites, at least 12.89 Å from their images", "formation energy, eV per atom": {"r²SCAN": -0.81, "PBEsol": -0.84, "RPBE": -0.75, "optB86b-vdW": -0.78}, "r²SCAN chemical potentials, in eV from the pure elements'": {"Ti-rich": {"Ti": 0.0, "Si": -2.17}, "Si-rich": {"Ti": -1.3, "Si": 0.0}}}, "sites": {"on the Ti site": {"solution energy, eV": {"against pure Ti": {"r²SCAN": -0.04, "PBEsol": -0.02, "RPBE": 0.01, "optB86b-vdW": 0.05}, "Ti-rich": {"r²SCAN": -0.04, "PBEsol": -0.02, "RPBE": 0.01, "optB86b-vdW": 0.05}, "Si-rich": {"r²SCAN": -1.35, "PBEsol": -1.36, "RPBE": -1.19, "optB86b-vdW": -1.2}}, "agreement": "r²SCAN, PBEsol, RPBE and optB86b-vdW put its value against pure Ti from -0.04 to 0.05 eV, and differ on its sign.", "in r²SCAN": {"guest's nearest atoms' distances, Å": {"Ti": [2.57, 2.57, 3.13, 3.14, 3.14, 3.14, 3.14, 3.14], "Si": [2.58, 2.58, 2.58, 2.58, 2.58, 2.59]}, "guest's moment, μB": 0.0, "relaxation volume, Å³": -5.2, "those distances in the perfect crystal, Å": {"Ti": [2.56, 2.56, 3.12, 3.12, 3.12, 3.12, 3.12, 3.12], "Si": [2.63, 2.63, 2.63, 2.63, 2.63, 2.63]}, "guest's distance from the site, Å": 0.0, "largest move of a host atom, Å": 0.08, "strain energy of the fixed cell, eV": 0.01, "atoms around the guest (x y z from it, Å)": "Ti 0.00 0.00 2.57; Ti 0.00 0.00 -2.57; Si -2.25 -0.39 1.20; Si -0.79 2.14 -1.21; Si 0.79 2.14 1.21; Si 2.25 -0.39 -1.20; Si -1.46 -1.76 -1.20; Si 1.47 -1.76 1.21; Ti 1.87 2.15 -1.30; Ti -1.87 2.15 1.30; Ti -2.80 0.54 -1.30; Ti 2.80 0.54 1.30; Ti 0.93 -2.70 -1.30; Ti -0.93 -2.70 1.30", "each Wyckoff site's energy over the lowest, with the quicker settings, eV": [["4d", 0.0], ["6g", 0.52]]}}, "on the Si site": {"solution energy, eV": {"against pure Si": {"r²SCAN": 0.77, "PBEsol": 1.02, "RPBE": 0.74, "optB86b-vdW": 0.79}, "Ti-rich": {"r²SCAN": -1.41, "PBEsol": -1.22, "RPBE": -1.27, "optB86b-vdW": -1.28}, "Si-rich": {"r²SCAN": 0.77, "PBEsol": 1.02, "RPBE": 0.74, "optB86b-vdW": 0.79}}, "agreement": "r²SCAN, PBEsol, RPBE and optB86b-vdW put its value against pure Si from 0.74 to 1.02 eV, a spread of 36% of r²SCAN's value.", "in r²SCAN": {"guest's nearest atoms' distances, Å": {"Ti": [2.62, 2.62, 2.63, 2.63, 2.63, 2.63, 2.72, 2.77, 2.77], "Si": [2.88, 2.88]}, "guest's moment, μB": 0.0, "relaxation volume, Å³": 2.7, "those distances in the perfect crystal, Å": {"Ti": [2.56, 2.56, 2.63, 2.63, 2.63, 2.63, 2.66, 2.77, 2.77], "Si": [3.02, 3.02]}, "guest's distance from the site, Å": 0.07, "largest move of a host atom, Å": 0.12, "strain energy of the fixed cell, eV": 0.0, "atoms around the guest (x y z from it, Å)": "Ti -0.34 -2.60 0.00; Ti 2.42 -1.00 0.00; Ti -2.26 -0.44 1.28; Ti 1.51 1.74 1.28; Ti 1.51 1.74 -1.28; Ti -2.26 -0.44 -1.28; Ti -1.36 2.35 0.00; Ti 0.56 -0.96 2.53; Ti 0.56 -0.96 -2.53; Si -0.76 1.32 2.44; Si -0.76 1.32 -2.44"}}, "added, as an interstitial": {"solution energy, eV": {"r²SCAN": 0.49, "PBEsol": 0.6, "RPBE": 0.56, "optB86b-vdW": 0.47}, "agreement": "r²SCAN, PBEsol, RPBE and optB86b-vdW put it from 0.47 to 0.60 eV, a spread of 27% of r²SCAN's value.", "in r²SCAN": {"form": "The guest lies off the sites, 1.86 Å from the nearest.", "guest's nearest atoms' distances, Å": {"Ti": [2.27, 2.28, 2.28], "Si": [2.9, 2.9, 2.91]}, "guest's moment, μB": 0.0, "relaxation volume, Å³": 17.7, "atoms around the guest (x y z from it, Å)": "Ti 1.14 -1.97 0.00; Ti 1.14 1.97 0.00; Ti -2.28 0.00 0.00; Si 2.90 0.00 0.00; Si -1.45 -2.51 0.00; Si -1.45 2.52 0.00; Ti -0.92 1.59 2.49; Ti 1.84 0.00 2.49; Ti -0.92 -1.59 2.49; Ti -0.92 1.60 -2.50; Ti -0.92 -1.60 -2.50; Ti 1.84 0.00 -2.50", "strain energy of the fixed cell, eV": 0.07}}}, "compared": {"Ti-rich": {"lowest of these sites": {"r²SCAN": "Si site", "PBEsol": "Si site", "RPBE": "Si site", "optB86b-vdW": "Si site"}, "each route's highest saddle over the guest on its lowest site, eV": {"as an interstitial": {"r²SCAN": 2.33, "PBEsol": 2.22, "RPBE": 2.18, "optB86b-vdW": 2.12}, "by Ti vacancies": {"r²SCAN": 6.94, "PBEsol": 6.88, "RPBE": 6.41, "optB86b-vdW": 6.77}}, "lowest of these routes": {"r²SCAN": "as an interstitial", "PBEsol": "as an interstitial", "RPBE": "as an interstitial", "optB86b-vdW": "as an interstitial"}}, "Si-rich": {"lowest of these sites": {"r²SCAN": "Ti site", "PBEsol": "Ti site", "RPBE": "Ti site", "optB86b-vdW": "Ti site"}, "each route's highest saddle over the guest on its lowest site, eV": {"as an interstitial": {"r²SCAN": 2.27, "PBEsol": 2.37, "RPBE": 2.11, "optB86b-vdW": 2.04}, "by Ti vacancies": {"r²SCAN": 4.27, "PBEsol": 4.34, "RPBE": 3.94, "optB86b-vdW": 4.2}}, "lowest of these routes": {"r²SCAN": "as an interstitial", "PBEsol": "as an interstitial", "RPBE": "as an interstitial", "optB86b-vdW": "as an interstitial"}}}, "notes_on_the_results": {"doubts": ["The route as an interstitial has doubts, which its own record lists."]}, "run_times": ["r²SCAN relaxation of the perfect supercell, in our DFT code (144 atoms): 132 s on 16 vCPUs (AMD EPYC).", "r²SCAN single points at the full cutoff, on the fine mesh with a search for lower electronic states, and on the coarse mesh, in our DFT code, 10 runs (144 to 145 atoms): 1,570 to 8,287 s each on 32 vCPUs (AMD EPYC, Intel Xeon).", "single points in PBEsol, RPBE, optB86b-vdW, in our DFT code, 4 runs (144 to 145 atoms): 291 to 6,138 s each on 8 vCPUs (AMD EPYC, AMD EPYC 9755, Intel Xeon).", "relaxations of a reference crystal or molecule in each functional, in our DFT code, 8 runs (1 to 16 atoms): 8 to 64 s each on 8 vCPUs (AMD EPYC).", "a search for single sites' forms with the learned potential PET-OMat-S 1.0, which only proposes structures, 2 runs (144 atoms): 47 to 112 s each on 4 vCPUs (Intel Xeon).", "r²SCAN relaxations of one site, in our DFT code, 2 runs (144 atoms): 393 to 743 s each on 8 vCPUs (AMD EPYC).", "a search for forms and paths with the learned potential PET-OMat-S 1.0, which only proposes structures (145 atoms): 770 s on 8 vCPUs (Intel Xeon).", "a stretch of the search for the lowest path, which is many r²SCAN relaxations and elastic bands, in our DFT code, 4 runs (145 atoms): 3 to 5,002 s each on 16 vCPUs (AMD EPYC, Intel Xeon)."]}